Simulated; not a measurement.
{"material": "amorphous Y₀.₈Si₀.₂O₁.₁₆N₀.₂₉ on 4H-SiC", "family": "amorphous insulators on GaN and silicon carbide", "design": {"channel": "4H-SiC", "host": "Y", "guest": "Si", "share": 0.2, "nitrogen": 0.2}, "what": "one periodic stack of amorphous Y₀.₈Si₀.₂O₁.₁₆N₀.₂₉ and 4H-SiC(0001), with two interfaces", "formula": "Y32C120H24N14O55Si128", "method": "Quenched from the melt with the learned potential PET-MAD, and partly relaxed in r²SCAN with the channel's inner planes held. The barriers use this stack's line-up, HSE06 edges for the channel, and dielectric-dependent PBE0 edges for the vibrating glass. The channel is two mirrored halves, whose backs are capped with hydrogen and face each other across a gap.", "check_against_measurements": {"summary": "Barriers for holes were compared with 18 photoemission values from three groups, mostly of simple oxides on GaN. A change of insulator within one group's values was 0.63 eV off, against 1.03 eV for predicting no change, but among the metal oxides alone it was hardly better than predicting no change. Barriers for electrons failed the same check (1.6 eV off, no better than no change), and oxynitrides, the interface's own dipole and the other properties are unchecked.", "properties": {"barrier for holes": {"bar": "missed, with an error in a change of 0.63 eV, where 0.5 was allowed and predicting no change gives 1.03", "least_change_taken_as_resolved": "0.65 eV"}}, "failed": {"barrier for electrons": "an error in a change of 1.63 eV, against a bar of 0.50 and 1.60 for predicting no change"}}, "known_limit": "Against 12 measured cases on GaN and SiC, ten of this method's conduction edges were within about 0.8 eV, as often high as low. MgO's was about 3 eV too low, and that of an oxide of Al and Ti 1.5 eV too high. So a change in the barrier for electrons between insulators was no better than predicting none.", "caveats": ["By our own rule, a cell is partly crystallised if its cations' strongest Bragg peak is over half a perfect crystal's. Glassy ones have 0.15 to 0.4 of it, and some lie between.", "The hybrid's gaps of these glasses can miss those of real films by about 2 eV either way. Silica's is 9.9 eV against a measured 8.9 (Afanas'ev and Stesmans, 2000), and MgO's barriers on GaN are 2.3 eV for holes and 0.1 for electrons, against a measured 1.2 and 2.8 (Supardan and colleagues, 2019)."], "quench_ps": 13.8, "partly_crystallised": false, "strongest_bragg_peak_of_the_cations": 0.235, "barriers_ev": {"electrons": 0.641, "holes": 0.791}, "r2scan_gap_at_one_k_point_ev": 0.543, "largest_force_left_ev_angstrom": 0.303, "structure_from_learned_potential": {"lattice_angstrom": [[9.228, 5.328, 0.0], [-9.228, 5.328, 0.0], [0.0, 0.0, 46.514]], "sites_fractional": [["Si", 0.0117, 0.5001, 0.5887], ["Si", 0.1695, 0.8359, 0.5893], ["Si", 0.9998, 0.0094, 0.5889], ["Si", 0.1674, 0.3328, 0.5877], ["Si", 0.3392, 0.6747, 0.5884], ["Si", 0.3323, 0.1673, 0.5905], ["Si", 0.5096, 0.5035, 0.5914], ["Si", 0.6673, 0.8389, 0.5917], ["Si", 0.4973, 0.0038, 0.5896], ["Si", 0.6755, 0.3391, 0.5908], ["Si", 0.8402, 0.6779, 0.5911], ["Si", 0.8341, 0.1683, 0.5886], ["C", 0.1707, 0.6701, 0.5749], ["C", 0.3328, 0.0029, 0.5753], ["C", 0.1698, 0.1688, 0.5748], ["C", 0.3387, 0.504, 0.5766], ["C", 0.5032, 0.8397, 0.5754], ["C", 0.504, 0.334, 0.577], ["C", 0.6705, 0.6719, 0.5764], ["C", 0.8324, 0.0021, 0.5752], ["C", 0.6678, 0.1701, 0.576], ["C", 0.8416, 0.5062, 0.5771], ["C", 0.0045, 0.8416, 0.576], ["C", 0.001, 0.3321, 0.5743], ["Si", 0.1672, 0.6674, 0.5349], ["Si", 0.3331, 0.0006, 0.5352], ["Si", 0.1673, 0.1671, 0.5348], ["Si", 0.3341, 0.5001, 0.5357], ["Si", 0.5009, 0.8345, 0.5353], ["Si", 0.5009, 0.3334, 0.536], ["Si", 0.6672, 0.6676, 0.536], ["Si", 0.8326, 0.9996, 0.5352], ["Si", 0.6665, 0.1673, 0.5355], ["Si", 0.8344, 0.5011, 0.536], ["Si", 0.0005, 0.8348, 0.5355], ["Si", 0.0002, 0.3328, 0.5345], ["C", 0.1667, 0.5, 0.5216], ["C", 0.3333, 0.8333, 0.5216], ["C", 0.1667, 1.0, 0.5216], ["C", 0.3333, 0.3333, 0.5216], ["C", 0.5, 0.6667, 0.5216], ["C", 0.5, 0.1667, 0.5216], ["C", 0.6667, 0.5, 0.5216], ["C", 0.8333, 0.8333, 0.5216], ["C", 0.6667, 1.0, 0.5216], ["C", 0.8333, 0.3333, 0.5216], ["C", 0.0, 0.6667, 0.5216], ["C", 0.0, 0.1667, 0.5216], ["Si", 0.1667, 0.5, 0.4809], ["Si", 0.3333, 0.8333, 0.4809], ["Si", 0.1667, 1.0, 0.4809], ["Si", 0.3333, 0.3333, 0.4809], ["Si", 0.5, 0.6667, 0.4809], ["Si", 0.5, 0.1667, 0.4809], ["Si", 0.6667, 0.5, 0.4809], ["Si", 0.8333, 0.8333, 0.4809], ["Si", 0.6667, 1.0, 0.4809], ["Si", 0.8333, 0.3333, 0.4809], ["Si", 0.0, 0.6667, 0.4809], ["Si", 0.0, 0.1667, 0.4809], ["C", 0.1667, 0.6667, 0.4673], ["C", 0.3333, 0.0, 0.4673], ["C", 0.1667, 0.1667, 0.4673], ["C", 0.3333, 0.5, 0.4673], ["C", 0.5, 0.8333, 0.4673], ["C", 0.5, 0.3333, 0.4673], ["C", 0.6667, 0.6667, 0.4673], ["C", 0.8333, 0.0, 0.4673], ["C", 0.6667, 0.1667, 0.4673], ["C", 0.8333, 0.5, 0.4673], ["C", 0.0, 0.8333, 0.4673], ["C", 0.0, 0.3333, 0.4673], ["Si", 0.1667, 0.6667, 0.4268], ["Si", 0.3333, 0.0, 0.4268], ["Si", 0.1667, 0.1667, 0.4268], ["Si", 0.3333, 0.5, 0.4268], ["Si", 0.5, 0.8333, 0.4268], ["Si", 0.5, 0.3333, 0.4268], ["Si", 0.6667, 0.6667, 0.4268], ["Si", 0.8333, 0.0, 0.4268], ["Si", 0.6667, 0.1667, 0.4268], ["Si", 0.8333, 0.5, 0.4268], ["Si", 0.0, 0.8333, 0.4268], ["Si", 0.0, 0.3333, 0.4268], ["C", 1.0, 0.5, 0.4134], ["C", 0.1667, 0.8333, 0.4134], ["C", 0.0, 0.0, 0.4134], ["C", 0.1667, 0.3333, 0.4134], ["C", 0.3333, 0.6667, 0.4134], ["C", 0.3333, 0.1667, 0.4134], ["C", 0.5, 0.5, 0.4134], ["C", 0.6667, 0.8333, 0.4134], ["C", 0.5, 1.0, 0.4134], ["C", 0.6667, 0.3333, 0.4134], ["C", 0.8333, 0.6667, 0.4134], ["C", 0.8333, 0.1667, 0.4134], ["Si", 1.0, 0.5, 0.3726], ["Si", 0.1667, 0.8333, 0.3726], ["Si", 0.0, 0.0, 0.3726], ["Si", 0.1667, 0.3333, 0.3726], ["Si", 0.3333, 0.6667, 0.3726], ["Si", 0.3333, 0.1667, 0.3726], ["Si", 0.5, 0.5, 0.3726], ["Si", 0.6667, 0.8333, 0.3726], ["Si", 0.5, 1.0, 0.3726], ["Si", 0.6667, 0.3333, 0.3726], ["Si", 0.8333, 0.6667, 0.3726], ["Si", 0.8333, 0.1667, 0.3726], ["C", 0.1667, 0.6667, 0.3591], ["C", 0.3333, 0.0, 0.3591], ["C", 0.1667, 0.1667, 0.3591], ["C", 0.3333, 0.5, 0.3591], ["C", 0.5, 0.8333, 0.3591], ["C", 0.5, 0.3333, 0.3591], ["C", 0.6667, 0.6667, 0.3591], ["C", 0.8333, 0.0, 0.3591], ["C", 0.6667, 0.1667, 0.3591], ["C", 0.8333, 0.5, 0.3591], ["C", 0.0, 0.8333, 0.3591], ["C", 0.0, 0.3333, 0.3591], ["H", 0.1667, 0.6667, 0.3361], ["H", 0.3333, 0.0, 0.3361], ["H", 0.1667, 0.1667, 0.3361], ["H", 0.3333, 0.5, 0.3361], ["H", 0.5, 0.8333, 0.3361], ["H", 0.5, 0.3333, 0.3361], ["H", 0.6667, 0.6667, 0.3361], ["H", 0.8333, 0.0, 0.3361], ["H", 0.6667, 0.1667, 0.3361], ["H", 0.8333, 0.5, 0.3361], ["H", 0.0, 0.8333, 0.3361], ["H", 0.0, 0.3333, 0.3361], ["Si", 0.9991, 0.5031, 0.0006], ["Si", 0.1685, 0.8389, 0.9999], ["Si", 0.0029, 0.0067, 0.9984], ["Si", 0.1625, 0.3363, 0.9984], ["Si", 0.3309, 0.6683, 0.0], ["Si", 0.3387, 0.1733, 0.9969], ["Si", 0.496, 0.5017, 0.9971], ["Si", 0.6602, 0.8313, 0.9992], ["Si", 0.5043, 0.0012, 0.9995], ["Si", 0.6675, 0.3395, 0.0005], ["Si", 0.8359, 0.6703, 0.9994], ["Si", 0.8324, 0.1692, 0.0029], ["C", 0.165, 0.6701, 0.0137], ["C", 0.3365, 0.0052, 0.0125], ["C", 0.1695, 0.1714, 0.0119], ["C", 0.3308, 0.5004, 0.0128], ["C", 0.4988, 0.8343, 0.0142], ["C", 0.5001, 0.3373, 0.0131], ["C", 0.6657, 0.6671, 0.0125], ["C", 0.8317, 0.9998, 0.0128], ["C", 0.6663, 0.1713, 0.0138], ["C", 0.8336, 0.5035, 0.0139], ["C", 0.0011, 0.8385, 0.0132], ["C", 0.9999, 0.3366, 0.0142], ["Si", 0.1665, 0.6674, 0.054], ["Si", 0.3339, 0.0013, 0.0534], ["Si", 0.1679, 0.1676, 0.0531], ["Si", 0.3332, 0.4997, 0.0534], ["Si", 0.4997, 0.8332, 0.0541], ["Si", 0.4994, 0.334, 0.0535], ["Si", 0.666, 0.6662, 0.0533], ["Si", 0.833, 0.9996, 0.0538], ["Si", 0.6665, 0.1674, 0.0544], ["Si", 0.8331, 0.5008, 0.0542], ["Si", 0.0002, 0.8345, 0.0537], ["Si", 0.0003, 0.3338, 0.0545], ["C", 0.1667, 0.5, 0.0675], ["C", 0.3333, 0.8333, 0.0675], ["C", 0.1667, 1.0, 0.0675], ["C", 0.3333, 0.3333, 0.0675], ["C", 0.5, 0.6667, 0.0675], ["C", 0.5, 0.1667, 0.0675], ["C", 0.6667, 0.5, 0.0675], ["C", 0.8333, 0.8333, 0.0675], ["C", 0.6667, 1.0, 0.0675], ["C", 0.8333, 0.3333, 0.0675], ["C", 0.0, 0.6667, 0.0675], ["C", 0.0, 0.1667, 0.0675], ["Si", 0.1667, 0.5, 0.1083], ["Si", 0.3333, 0.8333, 0.1083], ["Si", 0.1667, 1.0, 0.1083], ["Si", 0.3333, 0.3333, 0.1083], ["Si", 0.5, 0.6667, 0.1083], ["Si", 0.5, 0.1667, 0.1083], ["Si", 0.6667, 0.5, 0.1083], ["Si", 0.8333, 0.8333, 0.1083], ["Si", 0.6667, 1.0, 0.1083], ["Si", 0.8333, 0.3333, 0.1083], ["Si", 0.0, 0.6667, 0.1083], ["Si", 0.0, 0.1667, 0.1083], ["C", 0.1667, 0.6667, 0.1218], ["C", 0.3333, 0.0, 0.1218], ["C", 0.1667, 0.1667, 0.1218], ["C", 0.3333, 0.5, 0.1218], ["C", 0.5, 0.8333, 0.1218], ["C", 0.5, 0.3333, 0.1218], ["C", 0.6667, 0.6667, 0.1218], ["C", 0.8333, 0.0, 0.1218], ["C", 0.6667, 0.1667, 0.1218], ["C", 0.8333, 0.5, 0.1218], ["C", 0.0, 0.8333, 0.1218], ["C", 0.0, 0.3333, 0.1218], ["Si", 0.1667, 0.6667, 0.1624], ["Si", 0.3333, 0.0, 0.1624], ["Si", 0.1667, 0.1667, 0.1624], ["Si", 0.3333, 0.5, 0.1624], ["Si", 0.5, 0.8333, 0.1624], ["Si", 0.5, 0.3333, 0.1624], ["Si", 0.6667, 0.6667, 0.1624], ["Si", 0.8333, 0.0, 0.1624], ["Si", 0.6667, 0.1667, 0.1624], ["Si", 0.8333, 0.5, 0.1624], ["Si", 0.0, 0.8333, 0.1624], ["Si", 0.0, 0.3333, 0.1624], ["C", 1.0, 0.5, 0.1758], ["C", 0.1667, 0.8333, 0.1758], ["C", 0.0, 0.0, 0.1758], ["C", 0.1667, 0.3333, 0.1758], ["C", 0.3333, 0.6667, 0.1758], ["C", 0.3333, 0.1667, 0.1758], ["C", 0.5, 0.5, 0.1758], ["C", 0.6667, 0.8333, 0.1758], ["C", 0.5, 1.0, 0.1758], ["C", 0.6667, 0.3333, 0.1758], ["C", 0.8333, 0.6667, 0.1758], ["C", 0.8333, 0.1667, 0.1758], ["Si", 1.0, 0.5, 0.2165], ["Si", 0.1667, 0.8333, 0.2165], ["Si", 0.0, 0.0, 0.2165], ["Si", 0.1667, 0.3333, 0.2165], ["Si", 0.3333, 0.6667, 0.2165], ["Si", 0.3333, 0.1667, 0.2165], ["Si", 0.5, 0.5, 0.2165], ["Si", 0.6667, 0.8333, 0.2165], ["Si", 0.5, 1.0, 0.2165], ["Si", 0.6667, 0.3333, 0.2165], ["Si", 0.8333, 0.6667, 0.2165], ["Si", 0.8333, 0.1667, 0.2165], ["C", 0.1667, 0.6667, 0.2301], ["C", 0.3333, 0.0, 0.2301], ["C", 0.1667, 0.1667, 0.2301], ["C", 0.3333, 0.5, 0.2301], ["C", 0.5, 0.8333, 0.2301], ["C", 0.5, 0.3333, 0.2301], ["C", 0.6667, 0.6667, 0.2301], ["C", 0.8333, 0.0, 0.2301], ["C", 0.6667, 0.1667, 0.2301], ["C", 0.8333, 0.5, 0.2301], ["C", 0.0, 0.8333, 0.2301], ["C", 0.0, 0.3333, 0.2301], ["H", 0.1667, 0.6667, 0.2531], ["H", 0.3333, 0.0, 0.2531], ["H", 0.1667, 0.1667, 0.2531], ["H", 0.3333, 0.5, 0.2531], ["H", 0.5, 0.8333, 0.2531], ["H", 0.5, 0.3333, 0.2531], ["H", 0.6667, 0.6667, 0.2531], ["H", 0.8333, 0.0, 0.2531], ["H", 0.6667, 0.1667, 0.2531], ["H", 0.8333, 0.5, 0.2531], ["H", 0.0, 0.8333, 0.2531], ["H", 0.0, 0.3333, 0.2531], ["O", 0.3968, 0.3909, 0.6827], ["Y", 0.7541, 0.2943, 0.7063], ["Y", 0.8326, 0.8413, 0.9392], ["Y", 0.4544, 0.6815, 0.93], ["Y", 0.0588, 0.9168, 0.6525], ["Si", 0.3227, 0.8451, 0.879], ["O", 0.6512, 0.821, 0.9643], ["Si", 0.945, 0.4859, 0.7692], ["O", 0.1729, 0.8458, 0.9647], ["O", 0.959, 0.8896, 0.7395], ["O", 0.6769, 0.8175, 0.9031], ["Y", 0.4988, 0.3003, 0.6534], ["Y", 0.7083, 0.3563, 0.8826], ["O", 0.2274, 0.0169, 0.8371], ["N", 0.2141, 0.1952, 0.8794], ["O", 0.836, 0.1735, 0.6235], ["O", 0.444, 0.8864, 0.7885], ["N", 0.2836, 0.7416, 0.9104], ["O", 0.3495, 0.6387, 0.7553], ["O", 0.134, 0.3296, 0.9637], ["Y", 0.8451, 0.9711, 0.7119], ["N", 0.489, 0.4876, 0.9599], ["O", 0.0212, 0.6217, 0.7461], ["O", 0.0352, 0.4875, 0.6231], ["O", 0.7183, 0.1545, 0.7954], ["N", 0.2551, 0.5684, 0.6797], ["O", 0.4846, 0.0089, 0.6243], ["O", 0.9144, 0.4883, 0.851], ["O", 0.1921, 0.724, 0.8569], ["O", 0.3192, 0.1617, 0.6255], ["Si", 0.4695, 0.0328, 0.7125], ["N", 0.8289, 0.151, 0.6847], ["O", 0.104, 0.1083, 0.684], ["Si", 0.525, 0.3537, 0.9492], ["O", 0.853, 0.678, 0.9644], ["N", 0.8577, 0.6992, 0.6273], ["Si", 0.2334, 0.059, 0.8026], ["O", 0.4642, 0.2339, 0.8581], ["N", 0.5143, 0.4992, 0.6278], ["O", 0.3286, 0.6674, 0.9659], ["O", 0.5233, 0.0044, 0.9653], ["O", 0.7055, 0.1859, 0.9122], ["O", 0.1325, 0.1304, 0.7948], ["Y", 0.0053, 0.2091, 0.6551], ["Y", 0.2944, 0.2002, 0.7138], ["Y", 0.031, 0.672, 0.934], ["O", 0.9887, 0.4966, 0.9659], ["N", 0.8532, 0.3271, 0.75], ["Y", 0.5736, 0.8221, 0.7625], ["O", 0.4229, 0.4769, 0.8159], ["O", 0.1719, 0.8307, 0.6242], ["O", 0.6937, 0.7451, 0.7847], ["O", 0.6547, 0.5512, 0.8585], ["O", 0.7873, 0.4978, 0.6886], ["O", 0.8341, 0.5174, 0.7898], ["Y", 0.9333, 0.7061, 0.7132], ["O", 0.7136, 0.1971, 0.8521], ["O", 0.6089, 0.0743, 0.7372], ["Y", 0.8986, 0.2935, 0.939], ["O", 0.8095, 0.0374, 0.7582], ["Y", 0.4177, 0.4203, 0.8626], ["Y", 0.1349, 0.5264, 0.8825], ["N", 0.6649, 0.852, 0.6279], ["Y", 0.9291, 0.9147, 0.784], ["Y", 0.9024, 0.3171, 0.8254], ["Y", 0.9058, 0.5466, 0.6481], ["Si", 0.2982, 0.1036, 0.868], ["Y", 0.6494, 0.02, 0.6519], ["O", 0.8842, 0.7664, 0.8254], ["O", 0.2973, 0.3591, 0.742], ["Y", 0.3916, 0.5607, 0.7135], ["O", 0.3985, 0.1429, 0.7933], ["N", 0.4804, 0.911, 0.8608], ["Y", 0.3601, 0.9869, 0.9371], ["O", 0.139, 0.8857, 0.7899], ["O", 0.3147, 0.9559, 0.7291], ["Y", 0.6695, 0.5666, 0.8098], ["O", 0.0758, 0.7414, 0.6773], ["O", 0.9252, 0.7621, 0.906], ["N", 0.3634, 0.1907, 0.9593], ["O", 0.004, 0.0398, 0.6235], ["Y", 0.6862, 0.0216, 0.8828], ["O", 0.6916, 0.3489, 0.6264], ["O", 0.6644, 0.3484, 0.9648], ["Y", 0.8165, 0.7815, 0.8702], ["Y", 0.246, 0.2914, 0.9289], ["Y", 0.5131, 0.0589, 0.8226], ["Y", 0.0336, 0.6793, 0.8239], ["Y", 0.2577, 0.4325, 0.783], ["O", 0.3416, 0.6781, 0.6233], ["Y", 0.682, 0.6953, 0.6534], ["O", 0.0759, 0.3211, 0.8532], ["O", 0.8672, 0.8253, 0.682], ["O", 0.9443, 0.4699, 0.9089], ["Y", 0.3099, 0.4795, 0.6433], ["O", 0.3274, 0.4904, 0.8996], ["O", 0.6166, 0.7701, 0.7169], ["Si", 0.0525, 0.1871, 0.875], ["O", 0.535, 0.3556, 0.9144], ["O", 0.9059, 0.0358, 0.8659], ["N", 0.0755, 0.5007, 0.7932], ["O", 0.4731, 0.9234, 0.688], ["Si", 0.7517, 0.1556, 0.7615], ["N", 0.2938, 0.9829, 0.891], ["O", 0.0244, 0.2388, 0.9073], ["Y", 0.2506, 0.7876, 0.7632], ["N", 0.5055, 0.1912, 0.697], ["O", 0.0004, 0.0141, 0.9635], ["Y", 0.2838, 0.7685, 0.6607]]}, "structure_after_r2scan": {"lattice_angstrom": [[9.228, 5.328, 0.0], [-9.228, 5.328, 0.0], [0.0, 0.0, 46.514]], "sites_fractional": [["Si", 0.0097, 0.5047, 0.5891], ["Si", 0.1697, 0.8342, 0.5908], ["Si", 0.9982, 0.0053, 0.5907], ["Si", 0.1654, 0.3332, 0.5785], ["Si", 0.3365, 0.6664, 0.5898], ["Si", 0.3326, 0.1685, 0.5893], ["Si", 0.5101, 0.498, 0.591], ["Si", 0.6657, 0.8361, 0.5919], ["Si", 0.4974, 0.0066, 0.59], ["Si", 0.6693, 0.3325, 0.5888], ["Si", 0.836, 0.6724, 0.5913], ["Si", 0.831, 0.1642, 0.5911], ["C", 0.1718, 0.6695, 0.5756], ["C", 0.3311, 0.0019, 0.5759], ["C", 0.1659, 0.1662, 0.5748], ["C", 0.3376, 0.4988, 0.576], ["C", 0.4994, 0.8366, 0.577], ["C", 0.5023, 0.3316, 0.5754], ["C", 0.6679, 0.6692, 0.5766], ["C", 0.8328, 0.0011, 0.5764], ["C", 0.6686, 0.1668, 0.5758], ["C", 0.8381, 0.5028, 0.5769], ["C", 0.0034, 0.8385, 0.5772], ["C", 0.9975, 0.3324, 0.5755], ["Si", 0.1678, 0.6684, 0.5353], ["Si", 0.3331, 0.0001, 0.5355], ["Si", 0.1662, 0.165, 0.5338], ["Si", 0.3353, 0.5005, 0.5342], ["Si", 0.4998, 0.8346, 0.536], ["Si", 0.5012, 0.333, 0.5352], ["Si", 0.6673, 0.6671, 0.536], ["Si", 0.8322, 0.9991, 0.5359], ["Si", 0.6667, 0.1657, 0.5354], ["Si", 0.8343, 0.5013, 0.5358], ["Si", 0.0001, 0.8342, 0.5361], ["Si", 0.9977, 0.3325, 0.534], ["C", 0.1667, 0.5, 0.5216], ["C", 0.3333, 0.8333, 0.5216], ["C", 0.1667, 1.0, 0.5216], ["C", 0.3333, 0.3333, 0.5216], ["C", 0.5, 0.6667, 0.5216], ["C", 0.5, 0.1667, 0.5216], ["C", 0.6667, 0.5, 0.5216], ["C", 0.8333, 0.8333, 0.5216], ["C", 0.6667, 1.0, 0.5216], ["C", 0.8333, 0.3333, 0.5216], ["C", 0.0, 0.6667, 0.5216], ["C", 0.0, 0.1667, 0.5216], ["Si", 0.1667, 0.5, 0.4809], ["Si", 0.3333, 0.8333, 0.4809], ["Si", 0.1667, 1.0, 0.4809], ["Si", 0.3333, 0.3333, 0.4809], ["Si", 0.5, 0.6667, 0.4809], ["Si", 0.5, 0.1667, 0.4809], ["Si", 0.6667, 0.5, 0.4809], ["Si", 0.8333, 0.8333, 0.4809], ["Si", 0.6667, 1.0, 0.4809], ["Si", 0.8333, 0.3333, 0.4809], ["Si", 0.0, 0.6667, 0.4809], ["Si", 0.0, 0.1667, 0.4809], ["C", 0.1667, 0.6667, 0.4673], ["C", 0.3333, 0.0, 0.4673], ["C", 0.1667, 0.1667, 0.4673], ["C", 0.3333, 0.5, 0.4673], ["C", 0.5, 0.8333, 0.4673], ["C", 0.5, 0.3333, 0.4673], ["C", 0.6667, 0.6667, 0.4673], ["C", 0.8333, 0.0, 0.4673], ["C", 0.6667, 0.1667, 0.4673], ["C", 0.8333, 0.5, 0.4673], ["C", 0.0, 0.8333, 0.4673], ["C", 0.0, 0.3333, 0.4673], ["Si", 0.1667, 0.6667, 0.4268], ["Si", 0.3333, 0.0, 0.4268], ["Si", 0.1667, 0.1667, 0.4268], ["Si", 0.3333, 0.5, 0.4268], ["Si", 0.5, 0.8333, 0.4268], ["Si", 0.5, 0.3333, 0.4268], ["Si", 0.6667, 0.6667, 0.4268], ["Si", 0.8333, 0.0, 0.4268], ["Si", 0.6667, 0.1667, 0.4268], ["Si", 0.8333, 0.5, 0.4268], ["Si", 0.0, 0.8333, 0.4268], ["Si", 0.0, 0.3333, 0.4268], ["C", 1.0, 0.5, 0.4134], ["C", 0.1667, 0.8333, 0.4134], ["C", 0.0, 0.0, 0.4134], ["C", 0.1667, 0.3333, 0.4134], ["C", 0.3333, 0.6667, 0.4134], ["C", 0.3333, 0.1667, 0.4134], ["C", 0.5, 0.5, 0.4134], ["C", 0.6667, 0.8333, 0.4134], ["C", 0.5, 1.0, 0.4134], ["C", 0.6667, 0.3333, 0.4134], ["C", 0.8333, 0.6667, 0.4134], ["C", 0.8333, 0.1667, 0.4134], ["Si", 1.0, 0.5, 0.3726], ["Si", 0.1667, 0.8333, 0.3726], ["Si", 0.0, 0.0, 0.3726], ["Si", 0.1667, 0.3333, 0.3726], ["Si", 0.3333, 0.6667, 0.3726], ["Si", 0.3333, 0.1667, 0.3726], ["Si", 0.5, 0.5, 0.3726], ["Si", 0.6667, 0.8333, 0.3726], ["Si", 0.5, 1.0, 0.3726], ["Si", 0.6667, 0.3333, 0.3726], ["Si", 0.8333, 0.6667, 0.3726], ["Si", 0.8333, 0.1667, 0.3726], ["C", 0.1667, 0.6667, 0.3591], ["C", 0.3333, 0.0, 0.3591], ["C", 0.1667, 0.1667, 0.3591], ["C", 0.3333, 0.5, 0.3591], ["C", 0.5, 0.8333, 0.3591], ["C", 0.5, 0.3333, 0.3591], ["C", 0.6667, 0.6667, 0.3591], ["C", 0.8333, 0.0, 0.3591], ["C", 0.6667, 0.1667, 0.3591], ["C", 0.8333, 0.5, 0.3591], ["C", 0.0, 0.8333, 0.3591], ["C", 0.0, 0.3333, 0.3591], ["H", 0.1667, 0.6667, 0.3361], ["H", 0.3333, 0.0, 0.3361], ["H", 0.1667, 0.1667, 0.3361], ["H", 0.3333, 0.5, 0.3361], ["H", 0.5, 0.8333, 0.3361], ["H", 0.5, 0.3333, 0.3361], ["H", 0.6667, 0.6667, 0.3361], ["H", 0.8333, 0.0, 0.3361], ["H", 0.6667, 0.1667, 0.3361], ["H", 0.8333, 0.5, 0.3361], ["H", 0.0, 0.8333, 0.3361], ["H", 0.0, 0.3333, 0.3361], ["Si", 0.9953, 0.4979, 0.999], ["Si", 0.1692, 0.8343, 0.998], ["Si", 0.0022, 0.0018, 0.998], ["Si", 0.1683, 0.336, 0.9987], ["Si", 0.334, 0.6674, 0.9992], ["Si", 0.3341, 0.167, 0.9982], ["Si", 0.4996, 0.501, 0.9974], ["Si", 0.6619, 0.8323, 0.9998], ["Si", 0.5027, 0.9983, 0.0001], ["Si", 0.6645, 0.3375, 0.0008], ["Si", 0.8362, 0.6687, 0.9993], ["Si", 0.8347, 0.1659, 0.0094], ["C", 0.1639, 0.665, 0.0123], ["C", 0.3349, 0.0006, 0.0126], ["C", 0.167, 0.1676, 0.0121], ["C", 0.3337, 0.5004, 0.0128], ["C", 0.4993, 0.8334, 0.0144], ["C", 0.4984, 0.3338, 0.0134], ["C", 0.667, 0.667, 0.0125], ["C", 0.8341, 0.9984, 0.0135], ["C", 0.6682, 0.1701, 0.0137], ["C", 0.8321, 0.5007, 0.0135], ["C", 0.0028, 0.8364, 0.0125], ["C", 0.0016, 0.3348, 0.0137], ["Si", 0.1658, 0.6668, 0.0532], ["Si", 0.3327, 0.9994, 0.0533], ["Si", 0.1675, 0.1666, 0.0532], ["Si", 0.3342, 0.4998, 0.0533], ["Si", 0.4989, 0.8323, 0.0541], ["Si", 0.4994, 0.334, 0.0537], ["Si", 0.6658, 0.6658, 0.0533], ["Si", 0.8337, 0.9985, 0.0548], ["Si", 0.6661, 0.1674, 0.0552], ["Si", 0.833, 0.5009, 0.0539], ["Si", 0.0012, 0.8343, 0.0533], ["Si", 0.0013, 0.3346, 0.055], ["C", 0.1667, 0.5, 0.0675], ["C", 0.3333, 0.8333, 0.0675], ["C", 0.1667, 1.0, 0.0675], ["C", 0.3333, 0.3333, 0.0675], ["C", 0.5, 0.6667, 0.0675], ["C", 0.5, 0.1667, 0.0675], ["C", 0.6667, 0.5, 0.0675], ["C", 0.8333, 0.8333, 0.0675], ["C", 0.6667, 1.0, 0.0675], ["C", 0.8333, 0.3333, 0.0675], ["C", 0.0, 0.6667, 0.0675], ["C", 0.0, 0.1667, 0.0675], ["Si", 0.1667, 0.5, 0.1083], ["Si", 0.3333, 0.8333, 0.1083], ["Si", 0.1667, 1.0, 0.1083], ["Si", 0.3333, 0.3333, 0.1083], ["Si", 0.5, 0.6667, 0.1083], ["Si", 0.5, 0.1667, 0.1083], ["Si", 0.6667, 0.5, 0.1083], ["Si", 0.8333, 0.8333, 0.1083], ["Si", 0.6667, 1.0, 0.1083], ["Si", 0.8333, 0.3333, 0.1083], ["Si", 0.0, 0.6667, 0.1083], ["Si", 0.0, 0.1667, 0.1083], ["C", 0.1667, 0.6667, 0.1218], ["C", 0.3333, 0.0, 0.1218], ["C", 0.1667, 0.1667, 0.1218], ["C", 0.3333, 0.5, 0.1218], ["C", 0.5, 0.8333, 0.1218], ["C", 0.5, 0.3333, 0.1218], ["C", 0.6667, 0.6667, 0.1218], ["C", 0.8333, 0.0, 0.1218], ["C", 0.6667, 0.1667, 0.1218], ["C", 0.8333, 0.5, 0.1218], ["C", 0.0, 0.8333, 0.1218], ["C", 0.0, 0.3333, 0.1218], ["Si", 0.1667, 0.6667, 0.1624], ["Si", 0.3333, 0.0, 0.1624], ["Si", 0.1667, 0.1667, 0.1624], ["Si", 0.3333, 0.5, 0.1624], ["Si", 0.5, 0.8333, 0.1624], ["Si", 0.5, 0.3333, 0.1624], ["Si", 0.6667, 0.6667, 0.1624], ["Si", 0.8333, 0.0, 0.1624], ["Si", 0.6667, 0.1667, 0.1624], ["Si", 0.8333, 0.5, 0.1624], ["Si", 0.0, 0.8333, 0.1624], ["Si", 0.0, 0.3333, 0.1624], ["C", 1.0, 0.5, 0.1758], ["C", 0.1667, 0.8333, 0.1758], ["C", 0.0, 0.0, 0.1758], ["C", 0.1667, 0.3333, 0.1758], ["C", 0.3333, 0.6667, 0.1758], ["C", 0.3333, 0.1667, 0.1758], ["C", 0.5, 0.5, 0.1758], ["C", 0.6667, 0.8333, 0.1758], ["C", 0.5, 1.0, 0.1758], ["C", 0.6667, 0.3333, 0.1758], ["C", 0.8333, 0.6667, 0.1758], ["C", 0.8333, 0.1667, 0.1758], ["Si", 1.0, 0.5, 0.2165], ["Si", 0.1667, 0.8333, 0.2165], ["Si", 0.0, 0.0, 0.2165], ["Si", 0.1667, 0.3333, 0.2165], ["Si", 0.3333, 0.6667, 0.2165], ["Si", 0.3333, 0.1667, 0.2165], ["Si", 0.5, 0.5, 0.2165], ["Si", 0.6667, 0.8333, 0.2165], ["Si", 0.5, 1.0, 0.2165], ["Si", 0.6667, 0.3333, 0.2165], ["Si", 0.8333, 0.6667, 0.2165], ["Si", 0.8333, 0.1667, 0.2165], ["C", 0.1667, 0.6667, 0.2301], ["C", 0.3333, 0.0, 0.2301], ["C", 0.1667, 0.1667, 0.2301], ["C", 0.3333, 0.5, 0.2301], ["C", 0.5, 0.8333, 0.2301], ["C", 0.5, 0.3333, 0.2301], ["C", 0.6667, 0.6667, 0.2301], ["C", 0.8333, 0.0, 0.2301], ["C", 0.6667, 0.1667, 0.2301], ["C", 0.8333, 0.5, 0.2301], ["C", 0.0, 0.8333, 0.2301], ["C", 0.0, 0.3333, 0.2301], ["H", 0.1667, 0.6667, 0.2531], ["H", 0.3333, 0.0, 0.2531], ["H", 0.1667, 0.1667, 0.2531], ["H", 0.3333, 0.5, 0.2531], ["H", 0.5, 0.8333, 0.2531], ["H", 0.5, 0.3333, 0.2531], ["H", 0.6667, 0.6667, 0.2531], ["H", 0.8333, 0.0, 0.2531], ["H", 0.6667, 0.1667, 0.2531], ["H", 0.8333, 0.5, 0.2531], ["H", 0.0, 0.8333, 0.2531], ["H", 0.0, 0.3333, 0.2531], ["O", 0.3601, 0.3109, 0.6814], ["Y", 0.7116, 0.2293, 0.7103], ["Y", 0.8063, 0.8115, 0.9378], ["Y", 0.391, 0.5934, 0.928], ["Y", 0.0221, 0.8669, 0.6535], ["Si", 0.2569, 0.7514, 0.8817], ["O", 0.6689, 0.8423, 0.9655], ["Si", 0.8854, 0.4016, 0.7707], ["O", 0.1784, 0.8393, 0.9627], ["O", 0.9031, 0.8033, 0.7407], ["O", 0.6167, 0.7431, 0.9052], ["Y", 0.4901, 0.2435, 0.6548], ["Y", 0.6449, 0.2881, 0.8794], ["O", 0.1515, 0.917, 0.8409], ["N", 0.1325, 0.0923, 0.8836], ["O", 0.8353, 0.1712, 0.6263], ["O", 0.3778, 0.785, 0.7895], ["N", 0.2085, 0.6304, 0.9096], ["O", 0.29, 0.5551, 0.7521], ["O", 0.1521, 0.3359, 0.964], ["Y", 0.8064, 0.9027, 0.7136], ["N", 0.5, 0.4869, 0.9604], ["O", 0.951, 0.5259, 0.7449], ["O", 0.0309, 0.502, 0.6239], ["O", 0.6518, 0.0492, 0.7967], ["N", 0.1861, 0.4487, 0.6752], ["O", 0.4927, 0.0326, 0.6247], ["O", 0.8541, 0.3983, 0.851], ["O", 0.1317, 0.6389, 0.8574], ["O", 0.3148, 0.179, 0.624], ["Si", 0.4213, 0.9451, 0.7117], ["N", 0.7882, 0.0927, 0.6885], ["O", 0.0547, 0.0436, 0.6886], ["Si", 0.5027, 0.3374, 0.9493], ["O", 0.8526, 0.6736, 0.9644], ["N", 0.8405, 0.6785, 0.6278], ["Si", 0.1658, 0.9623, 0.8063], ["O", 0.3848, 0.1378, 0.8632], ["N", 0.5058, 0.4793, 0.6275], ["O", 0.3439, 0.6744, 0.9652], ["O", 0.5293, 0.0158, 0.9661], ["O", 0.6156, 0.1143, 0.9125], ["O", 0.0655, 0.0323, 0.7976], ["Y", 0.9811, 0.1813, 0.6637], ["Y", 0.2566, 0.1247, 0.7137], ["Y", 0.0258, 0.658, 0.9314], ["O", 0.9689, 0.4716, 0.9645], ["N", 0.7968, 0.2353, 0.7541], ["Y", 0.5143, 0.735, 0.7612], ["O", 0.3559, 0.3866, 0.8154], ["O", 0.1736, 0.8271, 0.6259], ["O", 0.6282, 0.6513, 0.7834], ["O", 0.5818, 0.456, 0.8585], ["O", 0.7315, 0.4185, 0.6873], ["O", 0.7705, 0.4287, 0.7907], ["Y", 0.8818, 0.6311, 0.7129], ["O", 0.65, 0.1135, 0.8521], ["O", 0.555, 0.981, 0.7379], ["Y", 0.8012, 0.2529, 0.9406], ["O", 0.7557, 0.9475, 0.7596], ["Y", 0.3385, 0.3222, 0.8628], ["Y", 0.0585, 0.434, 0.8835], ["N", 0.6616, 0.8439, 0.6282], ["Y", 0.8651, 0.8217, 0.7852], ["Y", 0.8399, 0.2259, 0.8254], ["Y", 0.8578, 0.4991, 0.6472], ["Si", 0.2194, 0.0024, 0.8721], ["Y", 0.6154, 0.9823, 0.6536], ["O", 0.8127, 0.6748, 0.8264], ["O", 0.2585, 0.284, 0.7413], ["Y", 0.3393, 0.4761, 0.7113], ["O", 0.3328, 0.0452, 0.7982], ["N", 0.4198, 0.8273, 0.8651], ["Y", 0.379, 0.0065, 0.9349], ["O", 0.0767, 0.7925, 0.792], ["O", 0.2677, 0.8708, 0.7289], ["Y", 0.603, 0.4775, 0.81], ["O", 0.0287, 0.6747, 0.6769], ["O", 0.8782, 0.7093, 0.9045], ["N", 0.3469, 0.1785, 0.9606], ["O", 0.0128, 0.0345, 0.6256], ["Y", 0.6268, 0.9495, 0.8854], ["O", 0.6713, 0.3306, 0.624], ["O", 0.6492, 0.3291, 0.9645], ["Y", 0.7421, 0.6955, 0.8712], ["Y", 0.1591, 0.1961, 0.9324], ["Y", 0.4487, 0.9564, 0.824], ["Y", 0.9721, 0.5954, 0.8254], ["Y", 0.2038, 0.3584, 0.7819], ["O", 0.3334, 0.6361, 0.6242], ["Y", 0.652, 0.671, 0.6526], ["O", 0.0107, 0.2296, 0.8543], ["O", 0.8277, 0.7612, 0.6832], ["O", 0.8691, 0.4068, 0.9089], ["Y", 0.2879, 0.3884, 0.64], ["O", 0.2581, 0.3911, 0.9003], ["O", 0.5629, 0.6877, 0.7151], ["Si", 0.9778, 0.0971, 0.8774], ["O", 0.5069, 0.3088, 0.9153], ["O", 0.8324, 0.9484, 0.8669], ["N", 0.0228, 0.4288, 0.7938], ["O", 0.4188, 0.8377, 0.6858], ["Si", 0.6932, 0.0615, 0.7632], ["N", 0.2232, 0.8849, 0.896], ["O", 0.9373, 0.1501, 0.9087], ["Y", 0.1878, 0.6968, 0.764], ["N", 0.4675, 0.1091, 0.6969], ["O", 0.9951, 0.0055, 0.9624], ["Y", 0.218, 0.6654, 0.6596]]}, "definitions": "The barrier for holes is the channel's valence edge less the insulator's, and that for electrons is the insulator's conduction edge less the channel's. By our own rule, the glass's valence edge passes over one filled level for every 20 anions, which in oxides usually puts it 0.2 to 0.7 eV under the highest, and with nitrogen can put it further. Its conduction edge passes over up to as many empty levels that are spread over fewer than ten atoms.", "run_times": ["r²SCAN and HSE06 on the channel's crystal (8 atoms): 8 s on 16 vCPUs (Intel Xeon).", "melt, quench and vibrations of the glass with PET-MAD, 6 runs (103 atoms): 1,807 to 1,967 s each on 4 vCPUs (AMD EPYC).", "r²SCAN relaxation of the glass in the DFT code, 6 runs (103 atoms): 127 to 944 s each on 16 vCPUs (AMD EPYC).", "levels of the glass in the DFT code, once with HSE06 and twice with dielectric-dependent PBE0, 6 runs (103 atoms): 191 to 535 s each on 16 vCPUs (AMD EPYC, Intel Xeon).", "melt and quench of the insulator on the channel with PET-MAD, 10 runs (277 atoms): 583 to 3,719 s each on 16 vCPUs (AMD EPYC, Intel Xeon).", "r²SCAN relaxation of the stack in the DFT code, 10 runs (373 atoms): 190 to 739 s each on 16 vCPUs (AMD EPYC, Intel Xeon)."]}